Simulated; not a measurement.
{"formula": "RbIn2UBr6", "space_group": "R3", "property": "band gap", "method": {"name": "HSE06, without phonons or spin–orbit coupling", "program": "dft", "known_error": "We have no test on such magnets, and in our tests on four magnetic dioxides of actinides HSE06 missed the measured gap by 0.3 eV on average."}, "notes": ["The least direct gap is taken within one spin.", "Spin–orbit coupling, which is left out, splits the 5f bands of uranium, and may change this gap markedly.", "HSE06's band edges were sought on its k-mesh, at points where the ground state's bands lie at or near their edges, and where its own levels pointed to a narrower gap. So a place that symmetry doesn't fix is usually taken from those bands, and is only rough.", "Coordinates of k are in the reciprocal axes of the conventional cell.", "The remaining notes are on the crystal's structure and ground state.", "The ground state's moments on uranium are the spins alone, without the orbital moments that spin–orbit coupling brings. The real moments on uranium, and their order, may be quite different, or they may vanish.", "r²SCAN+U can choose the wrong magnetic order, or give one to a crystal that really has none."], "caution": "The crystal's structure or ground state is in some doubt; see the notes after the results.", "structure": {"cell": {"a": 8.321, "c": 20.611}, "sites": [["Rb", "3a", 0, 0, 0], ["In", "3a", 0, 0, 0.2093], ["In", "3a", 0, 0, 0.7209], ["U", "3a", 0, 0, 0.5149], ["Br", "9b", 0.0606, 0.718, 0.1095], ["Br", "9b", 0.0699, 0.3915, 0.2747]], "relaxed_in": "r²SCAN+U (U = 1 eV on uranium)", "starting_structure": "a calculated one from the Alexandria database"}, "values": {"band_gap_eV": 2.91, "gap_type": "indirect", "valence_top_at": "Γ", "conduction_bottom_at": "near k = (0.5, −0.3, 0.8)", "least_direct_gap_eV": 2.99, "least_direct_gap_at": "near k = (0.5, −0.3, 0.8)", "band_gap_with_spin_orbit_eV": null, "sizes_of_the_largest_moments_within_atomic_spheres_μB": {"U": 2.78}}, "ground_state": {"method": "r²SCAN+U", "program": "dft", "energy_above_hull_meV_per_atom": 44, "band_gap_eV": 2.37, "band_gap_with_spin_orbit_eV": 2.08, "magnetic_order": "ferromagnetic", "kind_of_order_is_decided_in_this_method": false}, "notes_on_the_results": {"notes": ["Both edges belong to the majority spin.", "HSE06 with spin–orbit coupling isn't set up here for magnets. The change that the coupling makes in r²SCAN+U would leave a gap of 2.62 eV, but what it does to this partly filled shell there needn't hold in HSE06.", "The remaining notes are on the crystal's structure and ground state.", "The magnetic order is undecided, since the lowest states are too close to rank with confidence. The spins lie 8.3 Å or more apart and hardly couple, so they would be paramagnetic at all but the lowest temperatures."]}, "run_times": {"this_property": ["HSE06 single point with band energies, 2 runs (10 atoms, 16 k-points, bands at 3 k-points, spin-polarised): 4.4 to 4.8 min each on 16 vCPUs (Intel Xeon).", "PBEsol+U single point, 2 runs (10 atoms, 9 k-points, spin-polarised): 13 to 44 s each on 4 vCPUs (Intel Xeon).", "PBEsol+U search for the lowest filling of the orbitals (10 atoms, 9 k-points, spin-polarised, light settings): 34 s on 4 vCPUs (Intel Xeon).", "Together these used 2.6 vCPU-hours."]}}